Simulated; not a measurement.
{"formula": "La3CuSiS7", "space_group": "P6_3", "property": "surface energy and band edges", "of": {"face": "(1 1 -2 1)", "terminations": ["half a plane of S, with S at 0.28 Å and S at 0.82 Å beneath it as cut", "S, with half a plane of S at 0.61 Å and Si at 0.90 Å beneath it as cut"]}, "method": {"name": "r²SCAN on a slab", "program": "dft"}, "notes": ["The cut isn't flat, but goes round some atoms.", "The cut breaks 12.8 La–S (2.88 to 3.17 Å), 1.4 La–Cu (3.25 Å), 0.7 Cu–Cu (2.93 Å) and 0.7 Si–S (2.14 Å) bonds per nm², for the two new faces together.", "The La–Cu and Cu–Cu pairs were taken for bonds by their distances alone. Here those atoms are at most weakly bonded to each other, so those pairs are better read as contacts.", "The slab's two sides differ, so its energy and stress are their means, and any pair of numbers is in the order of the terminations.", "The slab is bare and stoichiometric. A learned potential (PET-OMat) chose its cut.", "The remaining notes are on the crystal's structure and ground state.", "r²SCAN puts Cu's and Ag's filled d levels too high, so such a compound's gap is typically 0.6 to 1.1 eV too narrow, and can close."], "caution": "Some of these results are doubtful; see the notes after them.", "values": {"mean_surface_energy_J_per_m2": null, "ionisation_energy_eV": null, "electron_affinity_eV": null}, "structure": {"cell": {"a": 10.358, "c": 5.851}, "sites": [["La", "6c", 0.1233, 0.3568, 0], ["Cu", "2a", 0, 0, 0.0223], ["Si", "2b", "1/3", "2/3", 0.4138], ["S", "2b", "1/3", "2/3", 0.7732], ["S", "6c", 0.0843, 0.2466, 0.5135], ["S", "6c", 0.1161, 0.5899, 0.2752]], "relaxed_in": "r²SCAN", "starting_structure": "a calculated one from the Materials Project", "slab": {"atoms": 120, "thickness_A": 19.4, "surface_cell": {"a": 11.9, "b": 11.9, "gamma": 97.9}}}, "ground_state": {"method": "r²SCAN", "program": "dft", "energy_above_hull_meV_per_atom": 0, "magnetic_order": "none"}, "notes_on_the_results": {"notes": ["As cut, the slab has an electric field inside, from a polar cut or from charge that passes between its sides, and it wasn't relaxed. Another termination of this face needn't have one. Such a field tilts a slab's levels, and makes its energy depend on its thickness. So its figures are unreliable, and none is given as a value."], "on_the_method": {"known_error": "None applies, since it gives no value."}}, "run_times": {"this_property": ["The learned potential PET-OMat, first guess at the structure, which DFT may not use (24 atoms): 8 s on 4 vCPUs (Intel Xeon).", "The learned potential PET-OMat, screening and relaxations of candidate slabs, 5 runs (at most 128 atoms): from 59 s (1 face) to 9.2 min (13 faces) on 16 vCPUs, summing to 14 min.", "r²SCAN relaxation in a fixed cell, 6 runs (cell with vacuum): from 34 s (48 atoms, 6 k-points, 5 steps) to 70 s (72 atoms, 3 k-points, 7 steps) on 16 vCPUs (AMD EPYC), summing to 5.4 min.", "r²SCAN single point, 21 runs: from 20 s (48 atoms, 6 k-points, cell with vacuum) to 14 min (120 atoms, 30 k-points, cell with vacuum) on 16 vCPUs (AMD EPYC), summing to 41 min.", "r²SCAN single point, 5 runs (24 atoms): from 15 s (20 k-points) to 67 s (40 k-points) on 4 vCPUs (AMD EPYC), summing to 3.2 min.", "r²SCAN single point (120 atoms, 25 k-points, cell with vacuum): 8.3 min on 32 vCPUs (AMD EPYC).", "r²SCAN single point with band energies, 3 runs (72 atoms, 8 k-points, bands at 18 k-points, cell with vacuum): 2.7 to 3.3 min each on 16 vCPUs (AMD EPYC), summing to 8.9 min.", "r²SCAN single point with band energies, 2 runs (24 atoms, bands at 1 k-point): 18 s (16 k-points) and 30 s (36 k-points) on 4 vCPUs (AMD EPYC).", "HSE06 single point with band energies (24 atoms, 36 k-points, bands at 2 k-points): 63 s on 32 vCPUs (Intel Xeon).", "HSE06 single point, 3 runs (48 atoms, cell with vacuum): from 16 min (3 k-points) to 38 min (6 k-points) on 16 vCPUs (AMD EPYC), summing to 73 min.", "Together these used 43 vCPU-hours.", "These runs were for 9 cuts of its faces together."]}}